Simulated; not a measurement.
{"formula": "ZnRu(NH3)4(NO)(OH)Cl4", "space_group": "Cmc2_1", "property": "refractive index and optical absorption", "method": {"name": "r²SCAN+rVV10 by independent particles, moved to HSE06's gap, without excitons, local fields, phonons or spin–orbit coupling", "program": "dft", "known_error": "In our tests on three crystals of molecules or rare-gas atoms the refractive index was 6 to 9% too high, partly because their relaxed cells are denser than the measured ones."}, "notes": ["If this gap lies between the filled and the empty d levels of Ru, excitations within that shell can absorb light far below it.", "The onsets rest on HSE06's gap, which is too narrow in such crystals, and leave out excitons, which lower a real edge and so take back much of that error, or reverse it. In our two tests, that gap lay 0.3 and 0.4 eV above the measured edge of absorption.", "The remaining notes are on the crystal's structure and ground state.", "In a crystal of molecules, the gap in r²SCAN+rVV10 was typically 35 to 45% narrower than by G₀W₀ in our tests."], "caution": "Some of these results are doubtful; see the notes after them.", "structure": {"cell": {"a": 7.823, "b": 16.209, "c": 9.168}, "sites": [["Zn", "4a", 0, 0.1164, -0.0047], ["Ru", "4a", 0, 0.3889, 0.1103], ["O", "4a", 0, 0.262, 0.3307], ["O", "4a", 0, 0.4825, 0.9724], ["N", "4a", 0, 0.3094, 0.2375], ["N", "8b", 0.1907, 0.4539, 0.2236], ["N", "8b", 0.1936, 0.3382, 0.9757], ["H", "4a", 0, 0.465, 0.5232], ["H", "8b", 0.1481, 0.4783, 0.3205], ["H", "8b", 0.1511, 0.3195, 0.8759], ["H", "8b", 0.2134, 0.1185, 0.458], ["H", "8b", 0.2057, 0.0827, 0.7445], ["H", "8b", 0.2497, 0.2878, 0.0225], ["H", "8b", 0.2335, 0.5022, 0.1621], ["Cl", "4a", 0, 0.0215, 0.4475], ["Cl", "4a", 0, 0.1852, 0.7758], ["Cl", "8b", 0.2511, 0.1468, 0.1024]], "relaxed_in": "r²SCAN+rVV10", "starting_structure": "a calculated one from the Materials Project"}, "values": {"refractive_index_at_long_wavelengths": 1.79, "electronic_permittivity": 3.21, "refractive_index_at_589_nm": 1.83, "refractive_index_at_589_nm_by_polarisation": {"along a": 1.71, "along b": 1.92, "along c": 1.87}, "birefringence_at_long_wavelengths": 0.178, "birefringence_at_589_nm": 0.209, "abbe_number": 26, "onset_of_direct_absorption_at_1_per_μm_eV": 4.37, "onset_above_band_gap_eV": 0.01, "onset_of_direct_absorption_at_10_per_μm_eV": 4.78, "direct_absorption_at_589_nm_per_μm": 0, "efficiency_of_an_ideal_solar_cell_0.5_μm_thick_by_direct_absorption_percent": 0.0}, "ground_state": {"method": "r²SCAN+rVV10", "program": "dft", "energy_above_hull_meV_per_atom": 45, "magnetic_order": "none"}, "notes_on_the_results": {"notes": ["Every transition is moved up by 1.32 eV, which makes the least direct gap 4.37 eV, as in HSE06. That is also its band gap, to within 0.02 eV.", "The transition across r²SCAN+rVV10's least direct gap, at Γ, is weak: its Kane energy 2|p|²/m is 0.03 eV, as a mean over polarisations (0.00 along a, 0.05 along b and 0.03 along c). That is summed over the 2 transitions within about 0.03 eV of the lowest. The first transition at that point whose mean Kane energy is 1 eV or more lies 0.51 eV higher.", "Some polarisation reaches 1 per μm at 4.37 eV, but from 4.49 to 4.73 eV none does, and only at 5.13 eV do they all. By axis, it is first reached at 5.13 eV along a, 4.37 eV along b and 4.37 eV along c. In between, the strongest absorption falls back to 0.00 per μm, at 4.68 eV.", "Up to 11 eV, the mean ε₂, smoothed by 0.1 eV, has peaks of 4.7 at 4.9 eV, 3.0 at 5.4 eV, 2.4 at 8.0 eV and 4.3 at 8.9 eV.", "A weaker band lies below the main absorption, and the onset at 1 per μm may be either's."]}, "run_times": {"this_property": ["HSE06 single point with band energies (52 atoms, 12 k-points, bands at 3 k-points): 41 s on 16 vCPUs (Intel Xeon).", "r²SCAN+rVV10 single point with independent-particle optics (52 atoms, 36 k-points, 251 bands, k·p interpolation between the k-points): 81 s on 16 vCPUs (Intel Xeon).", "r²SCAN+rVV10 single point with independent-particle optics (52 atoms, 36 k-points, 1 k-point for the optics, 86 empty bands): 1.7 min on 16 vCPUs (Intel Xeon).", "Together these used 59 vCPU-minutes."]}}